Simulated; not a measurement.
{"formula": "Y2MoSiO8", "space_group": "I-4", "property": "Seebeck coefficient against doping and temperature", "of": {"carriers": "holes"}, "method": {"name": "Boltzmann equation at a constant relaxation time, on r²SCAN's bands with spin–orbit coupling", "program": "The DFT code and BoltzTraP2 26.3.1", "known_error": "In our only tests with gaps over 1 eV in r²SCAN, on three oxides and TiCoSb, whose gaps reach 2.2 eV, it fell short of all 14 measured coefficients, typically by a third."}, "notes": ["BoltzTraP2 interpolated the bands from 153 k-points that symmetry leaves distinct, and misses further points near the edges by about 1 meV.", "Each mass is that of one parabolic band with as many holes and the same conductivity or Seebeck coefficient.", "The values without an axis are for grains of all orientations side by side.", "While one sign of carrier conducts, the coefficient depends on how the relaxation time changes with energy, and not on its length. The second set of values has scattering in proportion to the density of states, which in doped crystals missed measurements by more, nearly always falling short, and sometimes had the wrong sign.", "Doping only moves the Fermi level in the static crystal's bands, which is crude at 10²¹ per cm³. Phonon drag and polarons are left out, and whether the crystal can be so doped or so heated isn't calculated.", "The remaining notes are on the crystal's structure and ground state.", "The gap in r²SCAN is typically 20 to 30% too narrow, by our tests."], "caution": "Some of these results are doubtful; see the notes after them.", "structure": {"cell": {"a": 5.032, "c": 11.001}, "sites": [["Y", "2a", 0, 0, 0], ["Y", "2c", 0, 0.5, 0.25], ["Mo", "2b", 0, 0, 0.5], ["Si", "2d", 0, 0.5, 0.75], ["O", "8g", 0.1493, 0.2674, 0.4195], ["O", "8g", 0.1564, 0.7283, 0.8323]], "relaxed_in": "r²SCAN", "starting_structure": "a guess, made by putting other elements into another crystal's structure, and relaxing or resizing it with learned potentials"}, "values": {"net_doping_per_cm3": [1e+18, 1e+19, 1e+20, 1e+21], "seebeck_coefficient_microvolt_per_K": {"300 K": [821, 623, 425, 227], "600 K": [866, 667, 469, 270], "900 K": [890, 692, 494, 294]}, "seebeck_coefficient_with_scattering_by_density_of_states_microvolt_per_K": {"300 K": [789, 590, 394, 208], "600 K": [877, 678, 480, 284], "900 K": [908, 710, 511, 313]}, "seebeck_coefficient_by_axis_microvolt_per_K": {"a": {"300 K": [822, 623, 425, 229], "600 K": [870, 672, 474, 275], "900 K": [893, 695, 496, 297]}, "c": {"300 K": [821, 622, 424, 224], "600 K": [857, 659, 460, 260], "900 K": [885, 687, 488, 289]}}, "conductivity_over_relaxation_time_1e18_per_ohm_m_s": {"300 K": [0.004, 0.04, 0.4, 3.8], "600 K": [0.0028, 0.028, 0.28, 2.7], "900 K": [0.0023, 0.023, 0.23, 2.2]}, "conductivity_over_relaxation_time_by_axis_1e18_per_ohm_m_s": {"a": {"300 K": [0.0038, 0.038, 0.38, 3.6], "600 K": [0.0028, 0.028, 0.28, 2.7], "900 K": [0.0023, 0.023, 0.23, 2.2]}, "c": {"300 K": [0.0044, 0.044, 0.44, 4.2], "600 K": [0.003, 0.03, 0.3, 2.8], "900 K": [0.0023, 0.023, 0.23, 2.2]}}, "fermi_level_below_the_valence_band_top_eV": {"300 K": [-0.19, -0.13, -0.07, -0.01], "600 K": [-0.43, -0.31, -0.19, -0.07], "900 K": [-0.68, -0.5, -0.33, -0.14]}, "conductivity_mass_in_electron_masses": {"300 K": [7.0, 7.0, 7.0, 7.4], "600 K": [9.9, 9.9, 10, 10], "900 K": [12, 12, 12, 13]}, "seebeck_mass_in_electron_masses": {"300 K": [13, 13, 13, 12], "600 K": [8.9, 8.9, 8.9, 8.6], "900 K": [7.2, 7.2, 7.2, 7.0]}, "highest_power_factor_over_relaxation_time_1e10_W_per_m_K2_s": {"300 K": 20, "600 K": 20, "900 K": 19}, "doping_at_that_power_factor_per_cm3": {"300 K": 1e+21, "600 K": 1e+21, "900 K": 1e+21}, "seebeck_coefficient_at_that_power_factor_microvolt_per_K": {"300 K": 227, "600 K": 270, "900 K": 294}, "gap_of_these_bands_eV": 2.64}, "ground_state": {"method": "r²SCAN", "program": "dft", "energy_above_hull_meV_per_atom": 0, "magnetic_order": "none"}, "notes_on_the_results": {"notes": ["The holes are so heavy that they may hop rather than move in bands, which the calculation assumes.", "The bands have a gap of 2.64 eV, against a gap of 2.65 eV without spin–orbit coupling.", "Within 0.3 eV of their top, the valence bands have maxima at a point near k = (0.15, 0.37, 1) (4 valleys, in one spin–orbit branch), at the zone-boundary point k = (0.5, 0, 0.5) (2 valleys, in one spin–orbit branch, 0.01 eV lower), at Γ (one valley, shared by 2 bands, 0.05 eV lower) and at the zone-boundary point k = (0.5, 0.5, 0) (2 valleys, 0.19 eV lower). Here k is in the reciprocal axes of the conventional cell. Valleys with a barrier of under 15 meV between them count as one. Where the coupling parts the spins, a valley that is named for a point may lie beside it.", "The highest power factor is sought among the dopings of 10¹⁷ to 10²¹ per cm³ that give the coefficient the carriers' own sign, and leave the Fermi level within 0.5 eV of the gap. At 300, 600 and 900 K it is still rising at one of those limits."]}, "run_times": {"this_property": ["r²SCAN+SOC single point with band energies, 2 runs (12 atoms, 75 k-points): 17 s (bands at 49 k-points) and 40 s (bands at 144 k-points) on 16 vCPUs (Intel Xeon).", "BoltzTraP2, band interpolation and Boltzmann transport (12 atoms, 16 bands, 153 irreducible k-points): 6 s on 4 vCPUs (AMD EPYC).", "BoltzTraP2, band interpolation and search for valleys (12 atoms, 16 bands, 153 irreducible k-points): 3 s on 4 vCPUs (AMD EPYC).", "Together these used 16 vCPU-minutes."]}}